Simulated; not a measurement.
{"formula": "La2MoO6", "space_group": "I4_1/acd", "property": "surface energy and band edges", "of": {"face": "(1 0 1)", "termination": "O, with half a plane of O at 0.45 Å, La at 0.67 Å and Mo at 1.16 Å beneath it as cut"}, "method": {"name": "r²SCAN on a slab, with HSE06 for the band edges that are marked so", "program": "dft", "known_error": "In our tests on ten faces, ionisation energies were on average 0.4 eV off in HSE06 and 0.8 in r²SCAN, and up to 1.1 and 1.7 too low (MgO), and seven faces' affinities 0.3 and 0.4 eV off on average, and up to 0.9 and 1.2; the surface energy is untested."}, "notes": ["The band edges are the crystal's own, and leave out the face's states in the gap.", "The cut isn't flat, but goes round some atoms.", "The cut breaks 16.9 La–O (2.37 to 2.72 Å) bonds per nm², for the two new faces together.", "The slab is bare and stoichiometric. A learned potential (PET-OMat) chose its cut and starting positions, from which r²SCAN relaxed it, with its middle held. A reconstruction may have been missed.", "The remaining notes are on the crystal's structure and ground state.", "In a wide-gap oxide of Ti, V, Nb, Ta, Mo or W, the gap in r²SCAN is typically 0 to 15% below the measured edge of absorption, by our tests."], "values": {"surface_energy_J_per_m2": 0.83, "ionisation_energy_eV": 6.3, "electron_affinity_eV": 3.25, "ionisation_energy_hse06_eV": 6.96, "electron_affinity_hse06_eV": 2.96, "gap_at_face_eV": 2.83, "filled_surface_states_above_valence_top_eV": 0.23, "tensile_surface_stress_averaged_over_directions_N_per_m": 0.4, "outer_atoms_move_out_from_slab_middle_A": {"O": -0.09}}, "structure": {"origin_choice": 2, "cell": {"a": 5.8, "c": 32.116}, "sites": [["La", "16d", 0, 0.25, 0.0385], ["Mo", "8a", 0, 0.25, 0.375], ["O", "16e", 0.2439, 0, 0.25], ["O", "32g", 0.1667, 0.0816, 0.8398]], "relaxed_in": "r²SCAN", "starting_structure": "a calculated one from the Materials Project", "slab": {"atoms": 108, "thickness_A": 17.1, "surface_cell": {"a": 5.8, "b": 16.57, "gamma": 100.1}}}, "ground_state": {"method": "r²SCAN", "program": "dft", "energy_above_hull_meV_per_atom": 0, "magnetic_order": "none"}, "run_times": {"this_property": ["The learned potential PET-OMat, first guess at the structure, which DFT may not use (36 atoms): 7 s on 4 vCPUs (AMD EPYC).", "The learned potential PET-OMat, screening and relaxations of candidate slabs, 4 runs: from 3.9 min (at most 128 atoms, 1 face) to 14 min (at most 128 atoms, 8 faces) on 16 vCPUs (AMD EPYC), summing to 34 min.", "r²SCAN relaxation in a fixed cell, 6 runs (cell with vacuum): from 31 s (72 atoms, 3 k-points, 7 steps) to 3.1 min (216 atoms, 2 k-points, 6 steps) on 16 vCPUs (AMD EPYC), summing to 9.2 min.", "r²SCAN single point, 9 runs (cell with vacuum): from 17 s (72 atoms, 3 k-points) to 2.1 min (180 atoms, 6 k-points) on 16 vCPUs (AMD EPYC), summing to 8.9 min.", "r²SCAN single point, 3 runs (36 atoms): from 28 s (24 k-points) to 40 s (40 k-points) on 4 vCPUs (AMD EPYC), summing to 1.8 min.", "r²SCAN single point with band energies, 3 runs (cell with vacuum): from 2.7 min (108 atoms, 8 k-points, bands at 22 k-points) to 4.9 min (216 atoms, 3 k-points, bands at 10 k-points) on 16 vCPUs (AMD EPYC), summing to 12 min.", "r²SCAN single point with band energies (36 atoms, 25 k-points, bands at 1 k-point): 19 s on 4 vCPUs (AMD EPYC).", "HSE06 single point with band energies (36 atoms, 25 k-points, bands at 3 k-points): 46 s on 16 vCPUs (AMD EPYC).", "HSE06 single point, out of memory (144 atoms, 2 k-points, cell with vacuum): 57 s on 16 vCPUs (AMD EPYC).", "HSE06 single point, 2 runs (cell with vacuum): 23 min (72 atoms, 3 k-points) and 89 min (108 atoms, 2 k-points) on 32 vCPUs.", "Together these used 77 vCPU-hours.", "These runs were for 3 cuts of its faces together."]}}